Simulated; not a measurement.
{"property": "migration barrier of a dopant or an impurity", "host": "TaC", "host_structure": "rock-salt", "guest": "Ga", "defect": "Ga on a site of Ta, paired with a vacancy of Ta", "definition": "The highest point of the lowest path that was found on which the guest can travel without end in at least one direction, counted from the defect's lowest form (a form is a relaxed local minimum). As for diffusion in equilibrium, the path needn't pass through that form, though a guest that starts there has to get out of it first. Only paths on which the vacancy stays within 4.5 Å of the guest's site count, so the path has any way that the vacancy needs round the guest as well as their exchange. At most one host atom may be on a site of another element, and it has to stay near the guest. It leaves out the energy to form the vacancy.", "method": "Plane-wave PAW DFT in our DFT code, on the host's r²SCAN lattice, with the supercell fixed and all atoms free. Forms were relaxed from many starts and joined by climbing-image elastic bands, in r²SCAN at 420 eV, in 128 sites with 2×2×2 k-points. In all it took 37 relaxations and 42 bands in r²SCAN. r²SCAN's barrier is from single points on the deciding structures, at 520 eV with 4×4×4 k-points. It has no spin polarisation. There is no zero-point, thermal, spin–orbit or added dispersion term.", "known_errors": "r²SCAN missed 10 measured activation energies of solutes in Cu and Al by 0.23 eV on average (at worst 0.56 too low). No other host was checked. The search can miss a lower form or path. A second one, with other random starts and twice the effort, moved 3 of 97 barriers by over 0.1 eV. VASP, on the same structures, came within 0.02 eV of 18 r²SCAN barriers of closed-shell defects in hosts with a gap, on average, and 0.11 at worst.", "doubts": ["Some of these results are doubtful; see the notes after them."], "migration_barrier_eV": {"r2SCAN": 4.63}, "r2SCAN_barrier_is_for_travel": "in all three dimensions", "highest_hop_in_which_the_guest_moves": {"top_over_the_lowest_form_eV": {"r2SCAN": 0.83}, "top_over_its_own_lower_end_in_r2SCAN_as_relaxed_eV": 0.56}, "directions": {"about": "These are r²SCAN's as relaxed, and those by extent count from form A. Directions and planes are in the conventional cell, and stand for their equivalents, which together may span more dimensions than one path does. All but the lowest had a lighter search, and so are upper bounds.", "r2SCAN_barriers_by_extent_of_travel_eV": {"in all three dimensions": 4.47}}, "path": {"about": "Structures and energies here are r²SCAN's as relaxed, before the final single points, and energies count from form A. A letter stands for all of a form's copies by symmetry, and a hop may be taken either way. Up to five of the lowest forms are listed, with those on the path. Other atoms than those named may lie well off their sites.", "forms": {"A": {"r2SCAN_energy_eV": 0.0, "is": "Ga on a site of Ta, with a site of Ta empty 4.5 Å from its own. Nearest to the guest are 6 C at 2.11 to 2.25 Å."}, "B": {"r2SCAN_energy_eV": 0.24, "is": "Ga 0.4 Å from a site of Ta, with a site of Ta empty 3.2 Å from its own. Nearest to the guest are 2 C at 2.04 Å, 2 C at 2.24 Å and 2 C at 2.51 Å."}, "C": {"r2SCAN_energy_eV": 2.26, "is": "Ga 0.5 Å from a site of Ta, with a site of Ta empty 4.5 Å from its own. Nearest to the guest are 4 C at 2.20 to 2.35 Å and 1 C at 2.70 Å."}, "D": {"r2SCAN_energy_eV": 2.41, "is": "Ga 0.4 Å from a site of Ta, with a site of Ta empty 3.2 Å from its own. Nearest to the guest are 7 C at 2.03 to 2.51 Å."}, "E": {"r2SCAN_energy_eV": 2.5, "is": "Ga 0.7 Å from a site of Ta, with a site of C empty 2.2 Å from its own, and a host atom on another element's site. Nearest to the guest are 1 C at 2.10 Å and 3 C at 2.31 to 2.50 Å."}}, "hops": [{"hop": 1, "between": ["B", "B"], "largest_moves": "Ta by 3.1 Å", "r2SCAN_energies_along_it_eV": [0.24, 0.64, 2.23, 3.97, 4.47, 4.22, 2.74, 1.27, 0.42, 0.25], "is_the_highest": true}, {"hop": 2, "between": ["B", "B"], "largest_moves": "Ga by 2.4 Å", "r2SCAN_energies_along_it_eV": [0.24, 0.36, 0.69, 0.8, 0.67, 0.38, 0.28]}], "a_sequence_of_hops_that_repeats": [1, 2], "at_the_highest_saddle": "Nearest to the guest are 5 C at 2.00 to 2.36 Å.", "r2SCAN_top_of_the_lowest_path_found_that_passes_through_A_as_relaxed_eV": 5.19}, "r2SCAN_as_relaxed_by_sites_in_the_supercell_eV": {"128": 4.47}, "structures": {"about": "The cells are the host's r²SCAN ones. The atoms are those within 4.5 Å of the guest, in Å from it, as r²SCAN relaxed them. The saddle needn't lie beside the lowest form.", "space_group": "Fm-3m (225)", "conventional_cell_ang": [[4.462, 0.0, 0.0], [0.0, 4.462, 0.0], [0.0, 0.0, 4.462]], "supercell_ang": [[0.0, 8.924, 8.924], [8.924, 0.0, 8.924], [8.924, 8.924, 0.0]], "lowest_form": ["Ga 0.00 0.00 0.00", "C 0.00 -0.01 2.11", "C 0.00 -0.01 -2.22", "C 0.00 2.23 -0.03", "C -2.24 -0.01 -0.03", "C 2.24 -0.01 -0.03", "C 0.00 -2.25 -0.03", "Ta 0.00 2.17 2.27", "Ta -2.18 -0.01 2.26", "Ta 2.23 2.22 -0.03", "Ta 2.18 -0.01 2.27", "Ta -2.23 2.22 -0.03", "Ta 0.00 -2.19 2.26", "Ta -2.22 -2.23 -0.02", "Ta 2.23 -2.23 -0.03", "Ta 0.01 2.21 -2.26", "Ta -2.22 -0.01 -2.26", "Ta 2.22 0.00 -2.26", "Ta 0.00 -2.23 -2.26", "C -2.23 2.22 2.21", "C 2.23 2.22 2.21", "C -2.23 -2.24 2.21", "C 2.23 -2.24 2.21", "C -2.23 2.23 -2.25", "C 2.23 2.23 -2.25", "C -2.23 -2.24 -2.25", "C 2.24 -2.24 -2.25", "Ta 0.00 4.49 -0.03", "Ta -4.50 0.00 -0.03"], "highest_saddle": ["Ga 0.00 0.00 0.00", "C 0.18 -1.98 -0.15", "C -2.08 0.30 -0.15", "C 0.18 0.30 2.10", "C 0.27 0.33 -2.28", "C 2.33 0.33 -0.24", "Ta 1.22 1.93 -1.16", "C -0.07 2.71 0.10", "Ta -2.11 -1.98 -0.15", "Ta 0.19 -1.97 2.14", "Ta -2.06 0.30 2.10", "Ta 0.19 -1.93 -2.43", "Ta 2.47 -1.92 -0.16", "Ta -2.05 0.37 -2.39", "Ta 2.41 0.37 2.07", "Ta -2.10 2.57 -0.20", "Ta 0.23 2.55 2.13", "C -2.04 -1.94 2.07", "Ta 2.58 0.13 -2.54", "C -2.03 -1.92 -2.38", "C 2.41 -1.92 2.07", "C -2.07 2.54 2.10", "C 2.43 -1.98 -2.40", "C -2.09 2.53 -2.38", "C 2.41 2.53 2.12", "Ta 0.20 -4.17 -0.17", "Ta -4.31 0.31 -0.15", "Ta 0.18 0.30 4.35", "C 2.57 2.52 -2.54"]}, "notes_on_the_results": {"doubts": ["The lowest form has the vacancy as far from the guest as the definition allows, so they may repel, and be kept together only by the definition. r²SCAN's barrier counts from a separation of 4.5 Å, and leaves out any work to bring the vacancy there."]}, "warnings_in_any_run_including_those_set_aside": {"cutoff_below_recommended": "The cutoff of 420 eV is below the recommended 500 eV.", "neb_end_point": "The last end point has a residual force of 0.184 eV/Å, so the barrier from this end point is underestimated."}, "run_times": ["a stretch of the search, which is many r²SCAN relaxations and elastic bands, in our DFT code, 6 runs (127 atoms): 765 to 6,835 s each on 16 vCPUs (AMD EPYC).", "r²SCAN single point, at the higher cutoff and on the finer mesh, in our DFT code, 4 runs (127 atoms): 313 to 392 s each on 16 vCPUs (AMD EPYC)."]}